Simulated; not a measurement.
{"formula": "Cs6InS4", "space_group": "P6_3mc", "property": "relaxed structure and formation energy", "method": {"name": "r²SCAN+rVV10", "program": "dft", "known_error": "On compounds with a large volume per atom in our tests, it missed measured formation enthalpies by 0.06 eV per atom and volumes by 1.7% on average. Its competing phases and elements may have used any of our builds. Put on one zero, their energies agreed within 0.13 meV per atom in nine of ten, but about one magnetic run in fifty ended in another state."}, "notes": ["A learned potential took the relaxation's first steps, and DFT finished it. No distortion of lower symmetry was looked for, except any that an order of spins or orbitals brings, so the crystal may be unstable against one.", "A label such as Cs1 counts that element's sites, in the structure's order.", "The formation energy is relative to bcc Cs, fcc In and orthorhombic S₈.", "Our list of phases has no other structure of this formula, so none was compared.", "Its gap is called direct or indirect in the zone of the magnetic cell, which is twice as large as the crystal's primitive cell and folds its bands.", "r²SCAN+rVV10 can choose the wrong magnetic order, or give one to a crystal that really has none."], "values": {"formation_energy_eV_per_atom": -1.23, "energy_above_hull_meV_per_atom": 30, "cohesive_energy_eV_per_atom": 3.01, "band_gap_eV": 0.48, "gap_is_direct": false, "least_direct_gap_eV": 0.55, "density_g_per_cm3": 4.06, "volume_Å3_per_atom": 38.68, "magnetic_order": "antiferromagnetic", "kind_of_order_is_decided_in_this_method": true, "net_moment_μB_per_formula_unit": 0.0, "dimensions_of_bonding": 3, "is_polar": true, "nearest_neighbours_Å": {"In–S": 2.5, "Cs–S": 3.5}, "neighbours": {"Cs1": "4 S (1 at 3.54, 2 at 3.56 and 1 at 3.72 Å) [CsS₄, with angles of 68, 100, 107 and 146°]", "Cs2": "6 S at 3.50 to 4.07 Å, 1 In at 3.82 Å and 4 Cs (2 at 4.06 and 2 at 4.14 Å)", "In": "4 S (3 at 2.50 and 1 at 2.51 Å) [InS₄ tetrahedron]", "S1": "1 In at 2.51 Å and 9 Cs (3 at 3.58, 3 at 3.72 and 3 at 4.07 Å)", "S2": "1 In at 2.50 Å and 7 Cs at 3.50 to 3.66 Å"}, "lowest_mixture_of_other_formulas": [{"formula": "Cs2S", "space_group": "Pnma", "share_of_atoms": 0.518, "formation_energy_eV_per_atom": -1.279, "structure_is_from": "the Materials Project"}, {"formula": "Cs3InS3", "space_group": "C2/m", "share_of_atoms": 0.446, "formation_energy_eV_per_atom": -1.318, "structure_is_by_analogy": true}, {"formula": "CsIn3", "space_group": "I-4m2", "share_of_atoms": 0.036, "formation_energy_eV_per_atom": -0.278, "structure_is_from": "the Materials Project"}], "energy_above_that_mixture_meV_per_atom": 30}, "structure": {"cell": {"a": 10.921, "c": 8.239}, "sites": [["Cs", "6c", 0.1366, 0.8634, 0], ["Cs", "6c", 0.47, 0.53, 0.3034], ["In", "2b", "1/3", "2/3", 0.6983], ["S", "2b", "1/3", "2/3", 0.0033], ["S", "6c", 0.2079, 0.7921, 0.6026]], "relaxed_in": "r²SCAN+rVV10", "before_relaxation": {"source": "a calculated one from the Alexandria database", "space_group": "P6_3mc", "cell": {"a": 11.176, "c": 8.453}, "sites": [["Cs", "6c", 0.1386, 0.8614, 0], ["Cs", "6c", 0.468, 0.532, 0.3179], ["In", "2b", "1/3", "2/3", 0.712], ["S", "2b", "1/3", "2/3", 0.0155], ["S", "6c", 0.2082, 0.7918, 0.6152]]}}, "notes_on_the_results": {"notes": ["The hull is built from a list of measured and predicted phases of these elements, in the same method. Most of those were relaxed by a learned potential and then loosely by DFT, which in a few left the potential's cell as it was. Unlike the crystal, the competing phases and elements weren't searched for opposed orders of spins that no one atom holds, which could lower some of them.", "Each spin is spread over several atoms or lies between them. The spin density's absolute value adds up to 0.77 μB per formula unit, and the moments within atomic spheres, without their signs, to 0.03. The state that counts as parallel spins has a net moment of 0.86 μB per formula unit."]}, "run_times": {"relaxation_and_ground_state": ["The learned potential PET-MAD, first guess at the structure, which DFT may not use (22 atoms): 10 s on 4 vCPUs (Intel Xeon).", "r²SCAN+rVV10 single point, 11 runs: from 8 s (22 atoms, 80 k-points, light settings) to 1.9 min (22 atoms, 80 k-points, spin-polarised, light settings) on 16 vCPUs, summing to 5.7 min.", "r²SCAN+rVV10 relaxation, 4 runs (22 atoms): from 15 s (150 k-points, 2 steps) to 49 s (80 k-points, spin-polarised, 7 steps) on 16 vCPUs (AMD EPYC), summing to 2.0 min.", "r²SCAN+rVV10 single point, 12 runs (spin-polarised): from 46 s (22 atoms, 36 k-points, light settings) to 6.8 min (22 atoms, 150 k-points) on 4 vCPUs (Intel Xeon), summing to 37 min.", "r²SCAN+rVV10 single point, 5 runs (44 atoms, spin-polarised): from 89 s to 6.3 min (both of those: 32 k-points, light settings) on 16 vCPUs (Intel Xeon), summing to 15 min.", "r²SCAN+rVV10 relaxation (44 atoms, 108 k-points, spin-polarised, 3 steps): 77 min on 16 vCPUs (Intel Xeon).", "r²SCAN+rVV10 single point with band energies, 3 runs (44 atoms, 108 k-points, spin-polarised): from 5.2 min (bands at 36 k-points) to 19 min (bands at 58 k-points) on 16 vCPUs (Intel Xeon), summing to 32 min.", "Together these used 38 vCPU-hours."]}}